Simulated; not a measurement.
{"formula": "Ba3UTe7", "space_group": "Imm2", "property": "band gap", "method": {"name": "HSE06, without phonons or spin–orbit coupling", "program": "dft", "known_error": "We have no test on such magnets, and in our tests on four magnetic dioxides of actinides HSE06 missed the measured gap by 0.3 eV on average."}, "notes": ["The least direct gap is taken within one spin.", "HSE06's band edges were sought on its k-mesh, at points where the ground state's bands lie at or near their edges, and where its own levels pointed to a narrower gap. So a place that symmetry doesn't fix is usually taken from those bands, and is only rough.", "HSE06 with spin–orbit coupling isn't set up here for magnets.", "Spin–orbit coupling, which is left out, splits a partly filled f shell, and may change this gap markedly.", "Coordinates of k are in the reciprocal axes of the conventional cell.", "The remaining notes are on the crystal's structure and ground state.", "A partly filled 5f shell has several states in r²SCAN, and a calculation can end in one that is up to 0.1 eV per atom above the lowest, with another gap and another ranking of the magnetic orders. In our tests, r²SCAN's volumes for metals with moments on uranium ran from 4% too small to 7% too large.", "DFT can miss strong correlation in the 5f bands of uranium, so the real states at the Fermi level may be quite different.", "r²SCAN+rVV10 can give a metal moments that are too large, or that the real one lacks, and can choose the wrong order."], "caution": "The crystal's structure or ground state is in some doubt; see the notes after the results.", "structure": {"cell": {"a": 6.204, "b": 13.156, "c": 10.137}, "sites": [["Ba", "2a", 0, 0, 0], ["Ba", "4d", 0, 0.261, 0.2885], ["U", "2b", 0, 0.5, 0.9068], ["Te", "2a", 0, 0, 0.3492], ["Te", "4c", 0.2749, 0, 0.6921], ["Te", "4d", 0, 0.2674, 0.9448], ["Te", "4d", 0, 0.3954, 0.6135]], "relaxed_in": "r²SCAN+rVV10", "starting_structure": "a calculated one, made by putting other elements into a structure from the Materials Project or the Crystallography Open Database and relaxing it with the learned potential PET-OMat"}, "values": {"band_gap_eV": 0.64, "gap_type": "between opposite spins", "valence_top_at": "near k = (0.55, 0, 0.04)", "conduction_bottom_at": "zone-boundary point k = (0.5, 0.5, 0)", "least_direct_gap_eV": 0.65, "least_direct_gap_at": "near k = (0.5, 0, 0)", "band_gap_with_spin_orbit_eV": null}, "ground_state": {"method": "r²SCAN+rVV10", "program": "dft", "energy_above_hull_meV_per_atom": 39, "band_gap_eV": 0.0, "band_gap_with_spin_orbit_eV": 0.0, "magnetic_order": "ferromagnetic", "kind_of_order_is_decided_in_this_method": false}, "notes_on_the_results": {"notes": ["The valence top is in the minority spin, and the conduction bottom in the other.", "At their nearest, the two edges' k-points lie 0.25 Å⁻¹ apart.", "The structure was relaxed as a metal's, since r²SCAN+rVV10 leaves it no gap.", "The remaining notes are on the crystal's structure and ground state.", "The ground state's moments on uranium are the spins alone, without the orbital moments that spin–orbit coupling brings. The real moments on uranium, and their order, may be quite different, and in many such metals they vanish.", "The magnetic order is undecided, since an order that lay near or below parallel spins in rougher runs has no final run on this structure.", "A distortion to a lower symmetry strains the crystal by up to 0.2% and shifts atoms by up to 0.01 Å, which is averaged out in the structure that is given.", "The ground state's bands, in r²SCAN+rVV10, touch or overlap only slightly, and that functional can close a real gap.", "Spin–orbit coupling takes the ground state's density of states at the Fermi level from 0.04 to 0.12 per eV per atom."]}, "run_times": {"this_property": ["HSE06 single point with band energies, 4 runs (11 atoms, 45 k-points, spin-polarised): from 16 min (bands at 6 k-points) to 82 min (bands at 14 k-points) on 32 vCPUs (Intel Xeon), summing to 3.9 h.", "PBEsol+U single point, 2 runs (11 atoms, 12 k-points, spin-polarised): 49 s to 2.3 min each on 4 vCPUs (Intel Xeon).", "PBEsol+U search for the lowest filling of the orbitals (11 atoms, 12 k-points, spin-polarised, light settings): 12 min on 4 vCPUs (Intel Xeon).", "Together these used 125 vCPU-hours."]}}